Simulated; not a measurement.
{"formula": "MoMnCo4", "space_group": "F-43m", "property": "optical response and colour of a metal", "method": {"name": "r²SCAN", "program": "dft", "known_error": "In our tests on 21 metals, its reflectance near 633 nm missed the measured one by 4 percentage points in the median, but by 19 to 28 in copper, TiN and AuAl₂, and in an earlier test by 38 in VN."}, "notes": ["The spectrum is that of independent particles, without local fields or spin–orbit coupling. The free electrons' damping isn't calculated, but taken as 0.1 eV. The transitions between bands are smeared by 0.1 eV, and their lifetimes, which would smooth peaks and dips, are left out.", "A reflectance is a flat surface's at normal incidence, and the colour is that of its mirror reflection in daylight. They and ε are means over polarisations. The film is free-standing and has that mean ε, and the sunlight is AM1.5G. The sphere is far smaller than the wavelength, and a value for a range is a mean over photon energy. The dip is the lowest clear local minimum from 390 to 750 nm, and its place is only rough.", "These are the figures of the magnetic order that is given, and can change much with that order. The plasma energy and colour can be far off if the moments are false.", "The lowest plasmon is taken as the first energy at which ε₁ rises through zero with an ε₂ under 2, or under 5 if that zero is sharp. The strongest peak of energy loss can lie far higher. Over 8 eV ε₁ often grazes zero, so the plasmon can be many eV wide, and another zero could have counted. Its energy hasn't been tested against measurement.", "The remaining notes are on the crystal's structure and ground state.", "r²SCAN puts the magnetic metals Cr, Fe and Co too low in energy beside many of their compounds, so one that has been made can seem unstable, most of all where that element is among its competing phases.", "r²SCAN can give a metal moments that are too large, or that the real one lacks, and can choose the wrong order."], "values": {"unscreened_plasma_energy_of_free_electrons_eV": 3.14, "lowest_plasmon_eV": 9.63, "interband_onset_eV": null, "reflectance_percent": {"450 nm": 60, "550 nm": 60, "633 nm": 57, "650 nm": 57}, "permittivity_at_633_nm": {"ε1": 4.3, "ε2": 29}, "dip_in_reflectance": {"wavelength_nm": 500, "reflectance_percent": 56}, "interband_ε2": {"0.5 eV": 116, "0.75 eV": 79, "1 eV": 64, "1.25 eV": 35, "1.5 eV": 27, "2 eV": 29, "3 eV": 24, "5 eV": 8.7}, "colour_CIELAB": {"L*": 81, "a*": 1, "b*": 0, "C*": 1}, "sunlight_absorbed_by_an_opaque_piece_percent": 37, "daylight_through_a_10_nm_film_percent": 15, "absorption_of_a_small_sphere_in_water_um2_per_um3": {"400 to 700 nm": 9.5, "700 to 1350 nm": 4.2}, "mean_interband_ε2_from_800_to_2500_nm": 60}, "structure": {"cell": {"a": 6.613}, "sites": [["Mo", "4a", 0, 0, 0], ["Mn", "4c", 0.25, 0.25, 0.25], ["Co", "16e", 0.6239, 0.6239, 0.6239]], "relaxed_in": "r²SCAN", "starting_structure": "a calculated one from the Alexandria database"}, "ground_state": {"method": "r²SCAN", "program": "dft", "energy_above_hull_meV_per_atom": 130, "magnetic_order": "ferrimagnetic"}, "notes_on_the_results": {"notes": ["The mean ε₁ first rises through zero at 0.33 eV, but with an ε₂ of 150 that is too damped to count as a plasmon. The lowest zero that is sharp, or has little loss, is the plasmon at 9.63 eV.", "The mean ε₂ of the transitions between bands is already over 1 at 0.3 eV, the lowest energy that is looked at, so no onset is given. A clear window, in which it stays under 1 just above the plasmon, is looked for only where the plasmon lies under 5 eV.", "The absorption of a small sphere of it in water has no strong, clear peak between 0.5 and 5 eV, but rises to 56 μm² per μm³ by 5 eV. The sphere's plasmon needs ε₁ near −3.5 and a small ε₂."]}, "run_times": {"this_property": ["r²SCAN single point with independent-particle optics (6 atoms, 11×11×11 k-mesh, 108 bands, k·p interpolation between the k-points, spin-polarised): 43 s on 4 vCPUs (AMD EPYC)."]}}